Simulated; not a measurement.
{"reaction": "Sb(CF3)Cl2 → SbCl2 + CF3", "what": "Loss of CF3 from dichloro(trifluoromethyl)antimony as a radical, in the gas", "ligands": {"CF3": "trifluoromethyl"}, "about": "Each species is calculated as one uncharged molecule in vacuum, in its lowest form found, whatever its form in a real solid, liquid or vapour. Molecules are chosen to fill series, and some have never been made.", "series": ["Loss of CF3 from M(CF3)Cl2 as a radical, in the gas", "Loss of X from SbCl2X as a radical, in the gas", "Loss of CF3 from Sb(CF3)Z2 as a radical, in the gas"], "method": {"program": "The DFT code, in Gaussian basis sets, with all electrons and scalar relativity (X2C).", "structures": "Shapes, conformers and spins were searched with the learned potential OrbMol-v2. The lowest few of each spin were then relaxed in PBE0-D3(BJ), which also gave the harmonic vibrations. That used x2c-TZVPPall on C and H, and the energies' basis on other atoms.", "energies": "Single points on those structures, each with a search for lower electronic states, in x2c-TZVPPall (quadruple zeta from K on) with added diffuse functions, and with no counterpoise correction. Open shells are unrestricted, and so is a singlet where that lowers it. Each species has the spin that is lowest in ωB97M-V, which is the main method. ωB97M(2) is a double hybrid.", "CCSD(T)": "On restricted Hartree–Fock orbitals, in x2c-TZVPPall, plus MP2's change on going to x2c-QZVPPall with added diffuse functions. Hf to Hg instead have cc-pwCVTZ-PP and cc-pwCVQZ-PP, with core potentials. The valence is correlated, with any shells just under it, and the rest is frozen. It isn't extrapolated to a complete basis.", "thermal_terms": "An ideal gas at 1 bar, of rigid rotors with PBE0-D3(BJ)'s unscaled harmonic vibrations. The entropy of modes under about 100 cm⁻¹ is damped by Grimme's formula. Only one conformer counts, so entropies and free energies of floppy molecules are rough. All the methods share these terms, and the spin–orbit shift.", "charges_and_bond_orders": "Intrinsic charges and spin populations come from the DFT code's own form of intrinsic atomic orbitals, and bond orders are Wiberg–Mayer indices in similar orbitals.", "spin_orbit_coupling": "Its shift is that of self-consistent two-component PBE0, in a triple-zeta basis with spin–orbit core potentials on heavy atoms. A light degenerate radical has its first-order lowering instead, and a free F, Cl or Br atom has its hydride's shift plus that lowering (an atom's from the DFT code's built-in PBE atom)."}, "check_against_measurements": "On 36 measured main-group bond enthalpies (nearly all to H, halogens or alkyls, and none of them to Ga or In), ωB97M-V is off by a mean of 10 kJ/mol (3.1%), and passes the marks that were set beforehand. Its changes between like molecules are 18% off, and 40 of the 40 clear ones have the right sign. The other methods' mean errors are PBE0-D3(BJ) 4.7% on 39, r²SCAN-D4 5.4% on 39, ωB97M(2) 3.3%, CCSD(T) 3.3% on 38. Cases that the two ωB97M functionals were probably fitted to don't count for those.", "check_of_the_search": "Of 139 random reactions that were searched again, with 2.5 times the effort and other random starts, 0 of 263 species and 2 of 32 saddles came out over 4 kJ/mol lower. The largest fall in a barrier was 41 kJ/mol (13%). The reaction enthalpies moved by a mean of 0.1 kJ/mol (0.04%). That leaves out 1 whose repeat hadn't ended.", "products_less_reactants": {"enthalpy_at_298_K_kJ_per_mol": {"ωB97M-V": 221.9, "PBE0-D3(BJ)": 206.2, "r²SCAN-D4": 202.4, "ωB97M(2)": 223.8, "CCSD(T)": 220.2}, "agreement": "The 5 values agree on its sign. They span 21 kJ/mol, or 10% of ωB97M-V's.", "its_parts_kJ_per_mol": {"ωB97M-V electronic energy": 228.0, "spin–orbit shift": -1.2, "PBE0-D3(BJ) zero-point energy": -4.6, "heating to 298 K": -0.3}, "PBE0-D3(BJ)_entropy_at_298_K_J_per_mol_K": 175, "ωB97M-V_Gibbs_energy_at_1_bar_kJ_per_mol": {"298 K": 170, "500 K": 133, "700 K": 97}, "D3(BJ)_dispersion's_part_of_PBE0's_value_kJ_per_mol": 9.0}, "the_broken_bond_in_PBE0-D3(BJ)": {"ligand": "CF3", "distances_Å": {"Sb–C": 2.233}, "bond_order": 0.79, "relaxed_force_constant_N_per_m": 178, "ligand's_intrinsic_charge_e": -0.24, "ligand's_Bader_charge_e": -0.41, "electronic_energy_to_part_the_unrelaxed_fragments_kJ_per_mol": 224, "their_relaxation_afterwards_kJ_per_mol": {"the rest": 0, "the ligand": -12}}, "ceilings_on_the_rate": {"method": "A rough ceiling, as no path was searched: the equilibrium constant, times the rate at which the two products would rejoin if every collision of hard spheres 5 Å across did so, and at most kT/h. A barrier to rejoining, a change of spin or the need to line up makes the real rate lower, perhaps by powers of ten. It's the forward rate alone, in the high-pressure limit, so a small molecule at a reactor's pressure can be far slower, and a surface far faster. The rates aren't checked against measurements, and an error of 10 kJ/mol changes one 8-fold at 300 °C. The methods share their entropies, whose error can be tenfold too, and isn't in the spread.", "200 °C": {"log10_of_the_rate_per_s": {"ωB97M-V": -5.5, "PBE0-D3(BJ)": -3.7, "r²SCAN-D4": -3.3, "ωB97M(2)": -5.7, "CCSD(T)": -5.3}, "spread_across_methods_in_powers_of_ten": 2.4, "in_ωB97M-V": {"set_by": "the products' parting", "ΔH_kJ_per_mol": 219, "log10_of_the_prefactor_of_exp(−ΔH/RT)_per_s": 18.7}}, "300 °C": {"log10_of_the_rate_per_s": {"ωB97M-V": -1.2, "PBE0-D3(BJ)": 0.2, "r²SCAN-D4": 0.6, "ωB97M(2)": -1.4, "CCSD(T)": -1.1}, "spread_across_methods_in_powers_of_ten": 1.9, "in_ωB97M-V": {"set_by": "the products' parting", "ΔH_kJ_per_mol": 218, "log10_of_the_prefactor_of_exp(−ΔH/RT)_per_s": 18.6}}, "400 °C": {"log10_of_the_rate_per_s": {"ωB97M-V": 1.8, "PBE0-D3(BJ)": 3.0, "r²SCAN-D4": 3.3, "ωB97M(2)": 1.6, "CCSD(T)": 1.9}, "spread_across_methods_in_powers_of_ten": 1.7, "in_ωB97M-V": {"set_by": "the products' parting", "ΔH_kJ_per_mol": 216, "log10_of_the_prefactor_of_exp(−ΔH/RT)_per_s": 18.5}}}, "species": [{"species": "Sb(CF3)Cl2", "name": "dichloro(trifluoromethyl)antimony", "formula": "CCl2F3Sb", "spin": "singlet", "starts_relaxed": {"by the learned potential": 24, "by DFT, until clearly higher": 4}, "in_PBE0-D3(BJ)": {"bonds_to_the_centre": [{"ligand": "CF3", "count": 1, "distances_Å": {"Sb–C": 2.233}, "bond_order": 0.79, "relaxed_force_constant_N_per_m": 178, "ligand's_intrinsic_charge_e": -0.24}, {"ligand": "Cl", "count": 2, "distances_Å": {"Sb–Cl": 2.33}, "bond_order": 0.87, "relaxed_force_constant_N_per_m": 226, "ligand's_intrinsic_charge_e": -0.35}], "angles_degrees": {"C–Sb–Cl": [93], "Cl–Sb–Cl": [99]}, "centre's_charge_e": {"intrinsic": 0.94, "Bader": 1.47}, "dipole_moment_D": 2.51, "highest_filled_level_eV": -8.3, "orbital_gap_eV": 6.08, "zero_point_energy_kJ_per_mol": 42.1, "entropy_at_298_K_J_per_mol_K": 399, "strongest_harmonic_infrared_bands_[cm⁻¹,km/mol]": [[368, 69], [382, 31], [1130, 349], [1139, 203], [1193, 182]], "atoms_Å": "Sb 0.000 0.000 0.000; F -2.447 -1.456 1.052; C -1.626 -0.492 1.448; F -1.081 -0.865 2.616; F -2.359 0.608 1.681; Cl -1.477 0.180 -1.793; Cl 0.610 -2.234 -0.259"}}, {"species": "SbCl2", "name": "antimony dichloride", "formula": "Cl2Sb", "spin": "doublet", "⟨S²⟩_in_ωB97M-V": 0.754, "starts_relaxed": {"by the learned potential": 8, "by DFT, until clearly higher": 3}, "in_PBE0-D3(BJ)": {"bonds_to_the_centre": [{"ligand": "Cl", "count": 2, "distances_Å": {"Sb–Cl": 2.336}, "bond_order": 0.94, "relaxed_force_constant_N_per_m": 220, "ligand's_intrinsic_charge_e": -0.35}], "angles_degrees": {"Cl–Sb–Cl": [98]}, "centre's_charge_e": {"intrinsic": 0.7, "Bader": 1.08}, "centre's_intrinsic_spin_population": 0.9, "dipole_moment_D": 2.43, "highest_filled_level_eV": -6.36, "orbital_gap_eV": 3.0, "zero_point_energy_kJ_per_mol": 5.2, "entropy_at_298_K_J_per_mol_K": 310, "strongest_harmonic_infrared_bands_[cm⁻¹,km/mol]": [[126, 2], [361, 79], [379, 32]], "atoms_Å": "Sb 0.000 0.000 0.000; Cl 1.176 -1.853 0.801; Cl -2.117 -0.566 0.812"}}, {"species": "CF3", "name": "trifluoromethyl radical", "formula": "CF3", "smiles": "F[C](F)F", "spin": "doublet", "⟨S²⟩_in_ωB97M-V": 0.752}], "run_times": ["search over shapes, conformers and spins, with the learned potential OrbMol-v2, 3 runs (3 to 7 atoms): 13 to 31 s each on 4 vCPUs (AMD EPYC).", "PBE0-D3(BJ) relaxations and vibrations, in the DFT code, 3 runs (3 to 7 atoms): 25 to 562 s each on 4 vCPUs (AMD EPYC).", "single points in four functionals, with PBE0's charges and bond orders, in the DFT code, 3 runs (3 to 7 atoms): 10 to 110 s each on 4 vCPUs (AMD EPYC).", "PBE0 single points without and with spin–orbit coupling, in the DFT code, 3 runs (3 to 7 atoms): 5 to 18 s each on 4 vCPUs (AMD EPYC).", "CCSD(T) in a triple-zeta basis, and MP2 in a quadruple-zeta one, in the DFT code (7 atoms): 69 s on 16 vCPUs (AMD EPYC).", "CCSD(T) in a triple-zeta basis, and MP2 in a quadruple-zeta one, in the DFT code (3 atoms): 17 s on 8 vCPUs (AMD EPYC).", "CCSD(T) in a triple-zeta basis, and MP2 in a quadruple-zeta one, in the DFT code (4 atoms): 17 s on 4 vCPUs (AMD EPYC).", "PBE0-D3(BJ) single points of the two unrelaxed fragments, in the DFT code (3 atoms): 8 s on 4 vCPUs (AMD EPYC)."]}